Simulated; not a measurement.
{"formula": "MgSn(BO3)2", "space_group": "R-3", "property": "point defect", "of": {"defect": "F on O's site"}, "method": {"name": "r²SCAN supercell at one k-point, searched from several starting structures in PBEsol, corrected for its size, and set against HSE06's band edges", "program": "VASP 6.6.1, with our DFT code for the band edges and the permittivity, and pydefect 0.10.1 for the correction", "known_error": "Twenty donors' levels were 0.15 eV from measured ones on average, but the seven deeper than 0.1 eV were 0.4 off and the worst 1.4; formation energies were 0.5 eV off for Schottky and Frenkel pairs, nearly all in halides, and a like calculation of neutral oxygen vacancies was 0.8 eV off."}, "notes": ["Charges from +1 to −1 were calculated, in a supercell of 110 atoms whose images lie 10.3 Å apart. There, at one mean-value k-point, away from Γ, VASP relaxed eight defect structures with PBEsol, and then, with r²SCAN, the best at each charge that the defect held. A relaxation stops, often at its first step in the second functional, once it is predicted to gain under 4 meV more in the first or 8 meV in the second, and that gain is counted. One that runs out of steps may have up to 50 meV left. The size correction (after Kumagai and Oba) uses a static permittivity of 7.4 to 8.4 by axis.", "The remaining notes are on the crystal's structure and ground state.", "The gap in r²SCAN is typically 20 to 30% too narrow, by our tests."], "caution": "Some of these results are doubtful; see the notes after them.", "structure": {"cell": {"a": 4.715, "c": 14.937}, "sites": [["Mg", "3a", 0, 0, 0], ["Sn", "3b", 0, 0, 0.5], ["B", "6c", 0, 0, 0.248], ["O", "18f", 0.0024, 0.2932, 0.2485]], "relaxed_in": "r²SCAN", "starting_structure": "a calculated one from the Materials Project"}, "values": {"host_band_gap_eV": 5.84, "stable_charges": [1, 0, -1], "transition_levels": [{"charges": "+1/0", "above_valence_band_eV": 4.61, "below_conduction_band_eV": 1.23}, {"charges": "0/-1", "above_valence_band_eV": 4.67, "below_conduction_band_eV": 1.18}], "formation_energy_with_fermi_level_at_valence_band_top_eV": {"+1": -2.04, "0": 2.57, "-1": 7.24}, "formation_energy_with_fermi_level_in_mid_gap_eV": 0.88, "growth_for_these_energies": {"favours_the_defect": "most", "chemical_potentials_from_elements_at_0_K_eV": {"F": -3.72, "O": -2.7}, "in_equilibrium_with": ["solid SnO₂ from the Materials Project", "solid MgB₄O₇ from the Materials Project", "solid MgF₂ from the Materials Project", "solid Sn₃B₄O₉ from OQMD"]}, "unpaired_electrons": {"+1": 0, "0": 1, "-1": 0}, "capture_of_a_carrier": {"charge_before": 0, "captures": "hole", "zero_phonon_line_eV": 4.61, "relaxation_energy_eV": 1.57, "mean_phonon_energy_meV": 73, "huang_rhys_factor": 21.5, "classical_barrier_to_nonradiative_capture_eV": 1.46, "emission_peak_if_radiative_eV": 3.03, "emission_width_at_300_K_eV": 0.85}}, "ground_state": {"method": "r²SCAN", "program": "our DFT code", "energy_above_hull_meV_per_atom": 0, "magnetic_order": "none"}, "notes_on_the_results": {"notes": ["Aligned by the mean electrostatic potential, HSE06's valence-band top lies 0.89 eV below r²SCAN's, and its conduction-band bottom 0.25 eV above r²SCAN's, whose gap is 4.70 eV with the supercell's settings. These values leave out spin–orbit coupling, which hardly changes the ground state's gap. Unless it is said below, a deep level stays put while those edges move, so its depth changes by that edge's shift.", "At a charge of +1, it has 1 B at 1.45 Å and 1 Mg at 2.24 Å, where O had 1 B at 1.38 Å, 1 Sn at 2.07 Å and 1 Mg at 2.11 Å (of which 1 Sn is now 2.35 Å away). At a charge of 0, with one unpaired electron and 47% of the atoms' spin on one Sn, it has 1 B at 1.41 Å and 1 Mg at 2.03 Å, where O had 1 B at 1.38 Å, 1 Sn at 2.07 Å and 1 Mg at 2.11 Å (of which 1 Sn is now 2.61 Å away), and lies 0.4 Å off the site. At a charge of −1, it has 1 B at 1.39 Å and 1 Mg at 2.00 Å, where O had 1 B at 1.38 Å, 1 Sn at 2.07 Å and 1 Mg at 2.11 Å (of which 1 Sn is now 2.66 Å away), and lies 0.6 Å off the site.", "At a charge of 0 the defect can capture a hole from the valence-band top, which frees 4.61 eV. The atoms then move, by 2.6 amu^½ Å in mass-weighted distance, and give 1.57 eV to phonons, so the emission peaks at 3.03 eV. Of that relaxation, 0.35 eV is the correction for the cell's size, mostly for the ions' polarisation beyond it. The motion and its forces are only those within the cell. By the forces that set off that motion, the phonons' mean energy is 73 meV, and so the Huang–Rhys factor is 22. That makes the band 0.80 eV wide at half its height in the cold, and 0.85 eV at 300 K. The two states' parabolas cross 1.5 eV up, which is the classical barrier to capture without light. Any error in HSE06's gap passes into these energies. Stiff modes rule the phonons' mean energy, so the Huang–Rhys factor is a lower bound. The hole is taken from its band's edge, though by this method it first traps itself in this crystal, by 0.70 eV, which would lower the zero-phonon line by as much. In our tests in GaN, this method's emission peaks were 0.15 to 0.9 eV too low.", "F₂ and O₂ are taken as no richer than at 1000 K and 1 bar, and all else is at 0 K. With the Fermi level less than 2.04 eV above the valence-band top its energy is below zero, so it would form until it had pushed the Fermi level back.", "The charge 0 is stable by only 0.03 eV, which is within this method's error, so it may not be stable at all. Only the nearest neighbours are listed, so longer bonds may be left out. HSE06 often makes so wide a gap too narrow, by a few tenths of an eV or, in the widest, by over 2 eV, so levels may lie further from one edge or both than is given, and one just inside the true gap may be missed. The edges' error also passes into the formation energies of charged states, and of those with a shallow or localised carrier."]}, "run_times": {"this_property": ["Our DFT code, r²SCAN single point (10 atoms, 100 k-points): 6 s on 4 vCPUs (AMD EPYC).", "Our DFT code, HSE06 single point with band energies (10 atoms, 4×4×4 k-mesh, bands at 1 k-point): 15 s on 16 vCPUs (AMD EPYC).", "Our DFT code, r²SCAN single point with band energies (10 atoms, 200 k-points, bands at 4 k-points): 8 s on 4 vCPUs (AMD EPYC).", "Our DFT code, r²SCAN DFPT Γ-point phonons, permittivity and Born charges with their ground state (10 atoms, 100 k-points, further k-points of its own for the field's response): 16 s on 16 vCPUs (AMD EPYC).", "pydefect, finite-size charge corrections, 9 runs: 2 to 3 s each on 4 vCPUs, summing to 19 s.", "Its runs, timed or not, include those on the perfect crystal, and any on an element, but not those behind its hull of competing phases."]}}